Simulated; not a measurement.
{"formula": "Bi3TeSe3", "space_group": "P2_1/m", "property": "orbital make-up of the electronic states", "method": {"name": "r²SCAN+rVV10, with Löwdin's projections of the states", "program": "our DFT code", "known_error": "In our tests on 61 crystals, our DFT code and VASP agreed within 0.05 eV on a centre and 1 point on a share nine times in ten, but another choice of orbitals often changes a share by 10 to 60% of itself, and typically moves a centre by 0.1 eV, or by 0.3 for an early metal's d and 0.7 for a metal's p."}, "notes": ["Our DFT code projects the states on free atoms' orbitals, made orthogonal by Löwdin's method, and our own script averages over energy, so counts and shares are approximate.", "A shell's centre is the mean energy of the middle 80% of its filled states, over all its element's atoms, and its marks are the means around their 10% and 90% points. Its count includes its share of the bonds, so a formally empty shell has one too.", "Energies are from the Fermi level, and states are counted down to −17 eV. A shell may have gaps between its marks, so its centre is a mean and needn't be a level. Weight in a distant band can pull a mark far out, and the centre too.", "Densities of states are of both spins, and are converged to about 5%, except beside narrow peaks and in dips. Those at the Fermi level are averaged over about 0.1 eV, so beside a steep edge they take in its tail.", "The rest of the states lies in shells that aren't named, such as most elements' outer s, or in no orbital, as between the atoms.", "These states are calculated without spin–orbit coupling, which would split Bi 6p, Se 4p and Te 5p."], "caution": "The crystal's structure or ground state is in some doubt; see the notes after the results.", "structure": {"cell": {"a": 9.175, "b": 4.136, "c": 11.905, "beta": 90.42}, "sites": [["Bi", "2e", 0.1138, 0.25, 0.1387], ["Bi", "2e", 0.6458, 0.25, 0.1451], ["Bi", "2e", 0.6553, 0.25, 0.6107], ["Te", "2e", 0.6237, 0.25, 0.8776], ["Se", "2e", 0.1238, 0.25, 0.8736], ["Se", "2e", 0.1274, 0.25, 0.375], ["Se", "2e", 0.5868, 0.25, 0.3757]], "relaxed_in": "r²SCAN+rVV10", "starting_structure": "a calculated one from the Alexandria database"}, "values": {"filled_shells": {"Bi 6s": {"electrons_per_atom": 2.0, "centre_eV": -11.36, "lower_mark_eV": -14.3, "upper_mark_eV": -5.4}, "Bi 6p": {"electrons_per_atom": 2.5, "centre_eV": null, "lower_mark_eV": null, "upper_mark_eV": -1.4}, "Te 5s": {"electrons_per_atom": 1.9, "centre_eV": -11.86, "lower_mark_eV": -13.3, "upper_mark_eV": -8.2}, "Te 5p": {"electrons_per_atom": 4.3, "centre_eV": -3.45, "lower_mark_eV": -6.7, "upper_mark_eV": -1.8}, "Se 4p": {"electrons_per_atom": 4.5, "centre_eV": -3.17, "lower_mark_eV": -5.9, "upper_mark_eV": -1.7}}, "states_at_the_fermi_level_per_eV_per_atom": 0.36, "mean_states_per_eV_per_atom_in_ranges_from_the_fermi_level": {"−1.5 to 0 eV": 0.16, "−0.3 to 0 eV": 0.27, "0 to 0.3 eV": 0.48, "0 to 1.5 eV": 0.46}, "shares_at_the_fermi_level_percent": {"Bi 6p": 71, "Se 4p": 13, "Te 5p": 5, "Te 5s": 2, "Bi 6s": 1, "the rest": 8}, "states_at_the_fermi_level_per_eV_per_atom_of_its_element": {"Bi 6s": 0.01, "Bi 6p": 0.59, "Te 5s": 0.059, "Te 5p": 0.14, "Se 4p": 0.11}}, "ground_state": {"method": "r²SCAN+rVV10", "program": "our DFT code", "energy_above_hull_meV_per_atom": 116, "magnetic_order": "none"}, "notes_on_the_results": {"notes": ["Part of Bi 6p lies far down, among the s bands, which pull its lower mark down to −10.6 eV, and can pull its centre too, which comes out at −4.39 eV, so neither is given as a value.", "Within 1.5 eV of the Fermi level the density of states, per eV and atom and averaged over about 0.1 eV, is highest (0.68) at the lower end of that range. Unaveraged, it is under 0.002, as in a gap or a very light band, from about −1.28 to −0.88 eV.", "The remaining notes are on the crystal's structure and ground state.", "Started from a learned potential's guess instead, DFT relaxes the crystal into another form, with space group P2_1/m and 30.58 Å³ per atom, which is 13 meV per atom lower, and which the energy above the hull doesn't count."]}, "run_times": {"this_property": ["Our DFT code, r²SCAN+rVV10 single point with density of states (14 atoms, 108 k-points, 672-point k-mesh for the density of states): 78 s on 16 vCPUs (AMD EPYC)."]}}